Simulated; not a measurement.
{"series": "Guests making the same hops into vacancies of amorphous Hf₄₁Si₁₁N₄₈, in which only the guest changes", "guest": "Ta", "host": "amorphous Hf₄₁Si₁₁N₄₈", "what": "One Ta atom on a site of Hf, hopping into a vacancy of that site's element beside it. A real glass needn't diffuse by vacancies, which can close up, above all when it's warm.", "method": "Plane-wave PAW DFT in our DFT code, in neutral cells at the host's own lattice, with a Gaussian smearing of 0.1 eV and no vibrational terms. r²SCAN relaxed the atoms to about 0.025 eV/Å, and ran climbing-image elastic bands to 0.06, at the one k-point (¼, ¼, ¼) and without the program's default test that a top has only one unstable direction. Its energies are single points with a search for lower electronic states, on a shifted 2×2×2 mesh, with a smooth cutoff centred on 510 eV, and are extrapolated to no smearing. PBEsol and RPBE have the same structures, scaled to the host's volume in that functional, with no relaxation or search of their own, so a very low barrier can come out negative. They start from r²SCAN's state, or for a foreign guest from V to Ni afresh, with a moment on it.", "search": "The learned potential PET-MAD-S 1.6 tried 24 random vacancies, each with up to three of its nearest like atoms. 21 stayed open at both ends of a hop with a barrier, and each took its easiest such hop. r²SCAN ran 12 of them for the host's own atom, and these are among those that it confirmed. So they aren't a fair sample of all its sites, and probably favour that atom over a guest. A guest starts from that atom's band. The potential also relaxed three bowed paths for it, and r²SCAN ran the lowest that went another way, if that was about as low. Other neighbours' hops, and the vacancy's way back round the guest, weren't tried.", "definitions": "The substitution energy is that of exchanging a host atom for the guest, with both elements as reservoirs. It and the binding count from any lower state to which the host relaxed once its atom was put back (host_settled_by_eV). A vacancy's formation energy is against its own element too. The binding is positive where the guest makes the vacancy cheaper to form. The barrier is the path's top over its start. The activation over the host's own atom is the guest's barrier, less that atom's on the same hop and less the binding. An element's reference is its crystal, relaxed in each functional: body-centred cubic Ta; hexagonal close-packed Hf. A rate is (kT/h) exp(−barrier/kT), with that prefactor assumed, for a guest that is already at the start. It ignores the hop back, and so is no rate of diffusion. Neighbours lie within 0.45 Å of the sum of the two covalent radii. Charges and volumes are Bader's, and are null where the program warned of unstable basins at or beside the guest, and for Be, whose charges proved erratic. Moments are Hirshfeld's, and in a host that is otherwise no magnet a small one on the cell alone may be an artefact. atoms_near lists those within 3.6 Å of the guest, by their x, y and z from it in Å. band is at the one k-point, and gives each image's distance of the guest from its start in Å, and its energy in eV. Of the other bands, an unfinished one was usually stopped as too high, so its top is no saddle, and one to no well ends under 0.05 eV below its top. band's_warnings are the program's own codes. estimated_change_at_a_relaxed_volume_eV comes from the pressures and the bulk modulus, and isn't included in any value.", "lab_check": "This sort of host hasn't been checked. In metallic glasses, changes between guests in the main method's mean activation over the host's own atom missed those in measured activation energies of diffusion by 105% of their size.", "known_errors": "Sites differ, and one guest's barriers in one host scatter by a median 60% of their mean. A missed path leaves a barrier too high. Twice as many bowed paths from another seed moved 48 barriers by a mean of 0.000 eV (0.0% of their mean size). Going from the one k-point to the mesh moved 1309 barriers of voids and vacancies by a mean of 0.05 eV (5% of their mean size), and a 3×3×3 mesh then moved 16 voids' barriers by a mean of 0.02 eV (1% of their mean size). VASP's r²SCAN, on the same structures, differed from 23 barriers by a mean of 0.005 eV (0.5% of their mean size). The test of a top's order left 13 voids' barriers unchanged, 12 of them in metallic glasses. Three more, in trial cells of nitrides, gave no comparison, as the repeat found a lower start. No larger cell was tried.", "the_host": {"cells": "3 periodic cells with no surface, chosen from four or five for a low energy and no strong Bragg peak, though so small a cell can be partly ordered or demixed. Learned potentials quenched them from the melt (NEP89, under 1 GPa, at about 600 K/ps; PET-MAD-S 1.6 at about 300 K/ps), with springs to keep hot anions from pairing. The learned PET-MAD-S 1.6 annealed each briefly and kept whichever of 430 or more local disturbances, swaps of unlike atoms among them, lowered it, and r²SCAN relaxed it to about zero stress. Such a glass can still settle further, and a deposited film can be more porous, less pure or crystalline.", "atoms_in_a_cell": {"Hf": 46, "N": 54, "Si": 12}, "in_r²SCAN_without_spin": {"density_g_cm3": 9.89, "one_cell's_rough_bulk_modulus_GPa": 170, "states_at_the_Fermi_level_per_eV_and_atom": 0.15, "mean_Bader_charges_e": {"Hf": 2.19, "N": -1.85, "Si": -0.09}}}, "over_the_hops": {"on_Hf_sites": {"substitution_energy_eV": {"count": 4, "mean": {"r²SCAN": 1.47, "PBEsol": 1.34, "RPBE": 1.31}, "r²SCAN's_range": [1.07, 1.76], "r²SCAN's_standard_error": 0.15, "methods'_agreement_beyond_0.05_eV": {"on_each_member's_sign": {"agree": 4, "disagree": 0}, "on_each_pair's_order": {"agree": 5, "disagree": 0, "too_close_to_tell": 1}}}, "binding_to_the_vacancy_eV": {"count": 4, "mean": {"r²SCAN": -0.16, "PBEsol": -0.09, "RPBE": -0.13}, "r²SCAN's_range": [-0.44, 0.3], "r²SCAN's_standard_error": 0.17, "methods'_agreement_beyond_0.05_eV": {"on_each_member's_sign": {"agree": 3, "disagree": 0, "too_close_to_tell": 1}, "on_each_pair's_order": {"agree": 6, "disagree": 0}}}, "barrier_eV": {"count": 4, "mean": {"r²SCAN": 1.84, "PBEsol": 1.93, "RPBE": 1.75}, "r²SCAN's_range": [1.34, 3.13], "r²SCAN's_standard_error": 0.43, "methods'_agreement_beyond_0.05_eV": {"on_each_member's_sign": {"agree": 4, "disagree": 0}, "on_each_pair's_order": {"agree": 5, "disagree": 0, "too_close_to_tell": 1}}}, "activation_over_the_host's_own_atom_eV": {"count": 4, "mean": {"r²SCAN": 0.2, "PBEsol": 0.26, "RPBE": 0.24}, "r²SCAN's_range": [-0.35, 0.58], "r²SCAN's_standard_error": 0.23, "methods'_agreement_beyond_0.05_eV": {"on_each_member's_sign": {"agree": 3, "disagree": 0, "too_close_to_tell": 1}, "on_each_pair's_order": {"agree": 5, "disagree": 0, "too_close_to_tell": 1}}}}}, "hops": [{"hop": 1, "cell": 1, "between_sites_of": "Hf", "doubts": ["Some of these results are doubtful; see the notes after them."], "barrier_eV": {"r²SCAN": 1.34, "PBEsol": 1.5, "RPBE": 1.35}, "end_over_start_eV": {"r²SCAN": -0.38, "PBEsol": -0.54, "RPBE": -0.25}, "substitution_energy_eV": {"r²SCAN": 1.59, "PBEsol": 1.43, "RPBE": 1.43}, "binding_to_the_vacancy_eV": {"r²SCAN": -0.44, "PBEsol": -0.35, "RPBE": -0.39}, "activation_over_the_host's_own_atom_eV": {"r²SCAN": 0.58, "PBEsol": 0.66, "RPBE": 0.6}, "barrier_of_the_host's_own_atom_eV": {"r²SCAN": 1.19, "PBEsol": 1.19, "RPBE": 1.15}, "vacancy's_formation_energy_with_no_guest_eV": {"r²SCAN": 2.81, "PBEsol": 3.36, "RPBE": 2.31}, "log10_of_the_hop's_rate_per_s": {"100 °C": {"r²SCAN": -5.2, "PBEsol": -7.3, "RPBE": -5.4, "spread": 2.1}, "400 °C": {"r²SCAN": 3.1, "PBEsol": 1.9, "RPBE": 3.0, "spread": 1.2}}, "in_r²SCAN": {"with_no_vacancy": {"distance_from_the_site_Å": 0.1, "neighbours": {"Hf": {"count": 8, "shortest_Å": 2.99, "mean_Å": 3.33}, "N": {"count": 5, "shortest_Å": 2.15, "mean_Å": 2.29}, "Si": {"count": 3, "shortest_Å": 2.55, "mean_Å": 2.82}}, "charge_e": 1.84, "volume_Å³": 12.9, "moment_μB": 0.0}, "at_the_start": {"neighbours": {"Hf": {"count": 8, "shortest_Å": 3.31, "mean_Å": 3.54}, "N": {"count": 5, "shortest_Å": 2.09, "mean_Å": 2.25}, "Si": {"count": 3, "shortest_Å": 2.54, "mean_Å": 2.75}}, "charge_e": 2.11, "volume_Å³": 12.7, "moment_μB": 0.0, "cell's_moment_μB": 0.5, "atoms_near": "N 1.21 -1.48 -0.84; N 0.78 2.05 -0.06; N -0.36 0.84 -2.01; N 0.93 -0.79 1.96; N -1.09 1.38 1.72; Si -2.27 -1.15 -0.13; Si -0.59 2.38 -1.24; Si 0.66 -2.87 0.13; Hf -0.11 0.45 3.28; N 3.41 0.07 0.06; Hf -1.23 -2.56 2.01; Hf 2.85 0.34 2.03; Hf 0.25 3.09 1.72; Hf -1.77 -0.47 -3.07; Hf -2.83 0.11 2.22"}, "at_the_top": {"neighbours": {"Hf": {"count": 7, "shortest_Å": 3.28, "mean_Å": 3.49}, "N": {"count": 4, "shortest_Å": 1.94, "mean_Å": 2.03}, "Si": {"count": 1, "shortest_Å": 2.78, "mean_Å": 2.78}}, "charge_e": 2.25, "volume_Å³": 13.8, "moment_μB": 0.7, "cell's_moment_μB": 0.9, "moment's_size_in_each_method_μB": {"r²SCAN": 0.7, "PBEsol": 0.4, "RPBE": 0.6}, "atoms_near": "N 0.21 -1.91 -0.24; N -1.39 0.64 -1.29; N -0.30 1.94 0.70; N 1.98 -0.07 0.68; Si -1.72 2.14 -0.43; N -0.15 -1.03 2.77; N 1.09 2.17 -2.07; Si -0.47 -3.11 0.87; Hf 2.40 -2.18 0.48; Hf 1.66 0.11 2.84; Hf -0.46 0.98 -3.21; Hf 1.09 3.21 -0.35; Hf -0.60 -2.76 -2.00; Si -3.19 -1.28 0.60; N 2.11 -0.48 -2.74"}, "moving_most_across_the_top": "the guest", "at_the_end": {"neighbours": {"Hf": {"count": 8, "shortest_Å": 3.02, "mean_Å": 3.37}, "N": {"count": 6, "shortest_Å": 2.02, "mean_Å": 2.18}, "Si": {"count": 1, "shortest_Å": 3.01, "mean_Å": 3.01}}, "charge_e": 2.26, "volume_Å³": 12.1, "moment_μB": 0.0}, "jump_Å": 2.62, "neighbours_left_behind": 10, "other_atoms_that_moved_over_1_Å": [], "band": [[0.0, 0.0], [0.4, 0.44], [0.9, 0.66], [1.4], [2.0, 0.44], [2.5, -0.27], [2.6, -0.3], [2.6, -0.29]], "band's_warnings": ["neb_end_point"], "moved_with_spin": false, "rise_in_the_cell's_pressure_from_start_to_top_GPa": 0.91, "estimated_change_at_a_relaxed_volume_eV": {"barrier": 0.01}}, "notes_on_the_results": {"doubts": ["The single points' electronic states put r²SCAN's barrier about 0.2 eV lower than those in which the atoms were moved."]}}, {"hop": 2, "cell": 1, "between_sites_of": "Hf", "barrier_eV": {"r²SCAN": 1.55, "PBEsol": 1.76, "RPBE": 1.64}, "end_over_start_eV": {"r²SCAN": -0.51, "PBEsol": -0.44, "RPBE": -0.46}, "substitution_energy_eV": {"r²SCAN": 1.07, "PBEsol": 1.04, "RPBE": 0.97}, "binding_to_the_vacancy_eV": {"r²SCAN": -0.37, "PBEsol": -0.27, "RPBE": -0.29}, "activation_over_the_host's_own_atom_eV": {"r²SCAN": 0.57, "PBEsol": 0.68, "RPBE": 0.57}, "barrier_of_the_host's_own_atom_eV": {"r²SCAN": 1.35, "PBEsol": 1.35, "RPBE": 1.36}, "vacancy's_formation_energy_with_no_guest_eV": {"r²SCAN": 2.23, "PBEsol": 2.63, "RPBE": 1.91}, "log10_of_the_hop's_rate_per_s": {"100 °C": {"r²SCAN": -8.0, "PBEsol": -10.9, "RPBE": -9.3, "spread": 2.9}, "400 °C": {"r²SCAN": 1.5, "PBEsol": -0.1, "RPBE": 0.8, "spread": 1.6}}, "in_r²SCAN": {"with_no_vacancy": {"distance_from_the_site_Å": 0.1, "neighbours": {"Hf": {"count": 9, "shortest_Å": 3.06, "mean_Å": 3.19}, "N": {"count": 4, "shortest_Å": 2.17, "mean_Å": 2.28}, "Si": {"count": 2, "shortest_Å": 2.62, "mean_Å": 2.64}}, "charge_e": 1.22, "volume_Å³": 16.2, "moment_μB": 0.0}, "at_the_start": {"neighbours": {"Hf": {"count": 8, "shortest_Å": 3.05, "mean_Å": 3.2}, "N": {"count": 4, "shortest_Å": 2.17, "mean_Å": 2.23}, "Si": {"count": 2, "shortest_Å": 2.64, "mean_Å": 2.69}}, "charge_e": 1.58, "volume_Å³": 14.8, "moment_μB": 0.0, "atoms_near": "N -1.38 0.92 -1.39; N -1.90 -1.11 0.39; N 2.09 -0.23 0.82; N 1.07 1.85 -0.77; Si 1.00 -1.60 -1.85; Si -1.03 1.75 1.85; Hf 2.00 1.91 1.30; Hf -0.15 0.43 -3.06; Hf -0.92 2.91 -0.71; Hf -2.43 -1.36 -1.58; Hf 2.75 0.55 -1.57; Hf 2.23 -2.32 0.34; Hf -3.08 0.94 0.42; Hf -1.96 -1.08 2.57"}, "at_the_top": {"neighbours": {"Hf": {"count": 4, "shortest_Å": 2.91, "mean_Å": 3.12}, "N": {"count": 3, "shortest_Å": 1.97, "mean_Å": 2.23}, "Si": {"count": 2, "shortest_Å": 2.68, "mean_Å": 2.74}}, "volume_Å³": 16.6, "moment_μB": 0.5, "cell's_moment_μB": 0.8, "moment's_size_in_each_method_μB": {"r²SCAN": 0.5, "PBEsol": 0.0, "RPBE": 0.2}, "atoms_near": "N 1.87 0.52 -0.28; N -0.76 -0.49 1.88; N 1.30 -2.17 0.78; Si -1.32 2.32 0.28; Si 0.20 -0.53 -2.73; Hf 1.98 -1.71 -1.27; Hf -2.76 -0.25 1.26; N -2.91 -0.28 -0.92; Hf 1.55 2.68 -0.18; Hf 0.24 -2.17 2.65; Si 0.91 2.06 2.72"}, "moving_most_across_the_top": "the guest", "at_the_end": {"neighbours": {"Hf": {"count": 8, "shortest_Å": 3.01, "mean_Å": 3.32}, "N": {"count": 4, "shortest_Å": 2.08, "mean_Å": 2.14}, "Si": {"count": 1, "shortest_Å": 2.52, "mean_Å": 2.52}}, "charge_e": 1.72, "volume_Å³": 14.6, "moment_μB": 0.0}, "jump_Å": 3.31, "neighbours_left_behind": 10, "other_atoms_that_moved_over_1_Å": [], "band": [[0.0, 0.0], [0.2, 0.35], [0.6, 1.15], [0.8, 0.4], [1.2, 1.09], [1.7, 1.62], [2.2, 1.52], [2.7, 0.32], [2.8, -0.12], [3.0, -0.1], [3.3, -0.49]], "moved_with_spin": false, "rise_in_the_cell's_pressure_from_start_to_top_GPa": 0.48, "estimated_change_at_a_relaxed_volume_eV": {"barrier": 0.01}}}, {"hop": 3, "cell": 2, "between_sites_of": "Hf", "barrier_eV": {"r²SCAN": 3.13, "PBEsol": 3.09, "RPBE": 2.86}, "end_over_start_eV": {"r²SCAN": 0.29, "PBEsol": 0.09, "RPBE": 0.39}, "substitution_energy_eV": {"r²SCAN": 1.46, "PBEsol": 1.29, "RPBE": 1.34}, "binding_to_the_vacancy_eV": {"r²SCAN": 0.3, "PBEsol": 0.26, "RPBE": 0.33}, "activation_over_the_host's_own_atom_eV": {"r²SCAN": -0.01, "PBEsol": 0.1, "RPBE": -0.01}, "barrier_of_the_host's_own_atom_eV": {"r²SCAN": 2.84, "PBEsol": 2.73, "RPBE": 2.54}, "log10_of_the_hop's_rate_per_s": {"100 °C": {"r²SCAN": -29.4, "PBEsol": -28.8, "RPBE": -25.7, "spread": 3.7}, "400 °C": {"r²SCAN": -10.3, "PBEsol": -10.0, "RPBE": -8.3, "spread": 2.0}}, "in_r²SCAN": {"with_no_vacancy": {"distance_from_the_site_Å": 0.2, "neighbours": {"Hf": {"count": 10, "shortest_Å": 3.11, "mean_Å": 3.51}, "N": {"count": 4, "shortest_Å": 1.99, "mean_Å": 2.19}, "Si": {"count": 2, "shortest_Å": 2.67, "mean_Å": 2.71}}, "charge_e": 1.84, "volume_Å³": 14.2, "moment_μB": 0.0}, "at_the_start": {"neighbours": {"Hf": {"count": 8, "shortest_Å": 3.23, "mean_Å": 3.54}, "N": {"count": 3, "shortest_Å": 1.91, "mean_Å": 1.98}, "Si": {"count": 2, "shortest_Å": 2.62, "mean_Å": 2.69}}, "charge_e": 2.15, "volume_Å³": 13.3, "moment_μB": 0.0, "cell's_moment_μB": 0.7, "atoms_near": "N -1.89 0.16 0.24; N 0.51 -1.92 0.15; N 0.25 1.16 -1.65; Si 1.36 1.76 1.39; Si 0.18 -0.04 2.76; N 2.27 -0.86 -1.81; Hf -2.32 0.46 2.20; Hf 1.30 2.84 -1.08; Hf 1.13 0.22 -3.25; Hf 2.63 -2.23 -0.22; Hf -3.08 -1.59 -0.08"}, "at_the_top": {"neighbours": {"Hf": {"count": 5, "shortest_Å": 2.99, "mean_Å": 3.4}, "N": {"count": 2, "shortest_Å": 1.89, "mean_Å": 1.94}, "Si": {"count": 2, "shortest_Å": 2.57, "mean_Å": 2.64}}, "charge_e": 1.78, "volume_Å³": 17.4, "moment_μB": 0.4, "cell's_moment_μB": 1.0, "moment's_size_in_each_method_μB": {"r²SCAN": 0.4, "PBEsol": 0.0, "RPBE": 0.2}, "atoms_near": "N -1.73 -0.75 0.19; N 0.76 0.37 -1.79; Si 1.97 0.93 1.37; Si 0.67 -1.14 2.37; Hf 1.94 1.94 -1.19; Hf -1.92 -0.57 2.24; N 0.34 3.05 -0.52; N 0.93 -3.30 0.22; Hf 0.21 1.51 3.17"}, "moving_most_across_the_top": "the guest", "at_the_end": {"neighbours": {"Hf": {"count": 7, "shortest_Å": 3.14, "mean_Å": 3.4}, "N": {"count": 5, "shortest_Å": 1.91, "mean_Å": 2.1}, "Si": {"count": 1, "shortest_Å": 3.09, "mean_Å": 3.09}}, "charge_e": 2.51, "volume_Å³": 11.5, "moment_μB": 0.0, "cell's_moment_μB": 0.5}, "jump_Å": 2.99, "neighbours_left_behind": 9, "other_atoms_that_moved_over_1_Å": [], "band": [[0.0, 0.0], [0.1, 0.26], [0.6, 1.98], [1.1, 3.14], [1.7, 2.63], [2.2, 1.86], [2.5, 1.29], [2.9, 0.48], [3.0, 0.33]], "moved_with_spin": false, "rise_in_the_cell's_pressure_from_start_to_top_GPa": 0.76, "estimated_change_at_a_relaxed_volume_eV": {"barrier": -0.05}}}, {"hop": 4, "cell": 3, "between_sites_of": "Hf", "barrier_eV": {"r²SCAN": 1.34, "PBEsol": 1.38, "RPBE": 1.16}, "end_over_start_eV": {"r²SCAN": 0.48, "PBEsol": 0.62, "RPBE": 0.32}, "substitution_energy_eV": {"r²SCAN": 1.76, "PBEsol": 1.59, "RPBE": 1.48}, "binding_to_the_vacancy_eV": {"r²SCAN": -0.14, "PBEsol": -0.02, "RPBE": -0.18}, "activation_over_the_host's_own_atom_eV": {"r²SCAN": -0.35, "PBEsol": -0.42, "RPBE": -0.21}, "barrier_of_the_host's_own_atom_eV": {"r²SCAN": 1.84, "PBEsol": 1.82, "RPBE": 1.55}, "vacancy's_formation_energy_with_no_guest_eV": {"r²SCAN": 2.15, "PBEsol": 2.54, "RPBE": 1.77}, "log10_of_the_hop's_rate_per_s": {"100 °C": {"r²SCAN": -5.2, "PBEsol": -5.8, "RPBE": -2.8, "spread": 3.0}, "400 °C": {"r²SCAN": 3.1, "PBEsol": 2.8, "RPBE": 4.5, "spread": 1.7}}, "in_r²SCAN": {"with_no_vacancy": {"distance_from_the_site_Å": 0.1, "neighbours": {"Hf": {"count": 10, "shortest_Å": 3.13, "mean_Å": 3.27}, "N": {"count": 6, "shortest_Å": 1.98, "mean_Å": 2.14}}, "charge_e": 2.46, "volume_Å³": 10.5, "moment_μB": 0.0}, "at_the_start": {"neighbours": {"Hf": {"count": 9, "shortest_Å": 2.97, "mean_Å": 3.42}, "N": {"count": 6, "shortest_Å": 1.95, "mean_Å": 2.16}}, "charge_e": 2.57, "volume_Å³": 10.6, "moment_μB": 0.0, "cell's_moment_μB": 0.2}, "at_the_top": {"neighbours": {"Hf": {"count": 8, "shortest_Å": 3.07, "mean_Å": 3.42}, "N": {"count": 4, "shortest_Å": 1.93, "mean_Å": 2.18}, "Si": {"count": 1, "shortest_Å": 2.56, "mean_Å": 2.56}}, "charge_e": 2.09, "volume_Å³": 13.8, "moment_μB": 0.0, "cell's_moment_μB": 0.6, "atoms_near": "N 1.30 -1.10 0.91; N -0.82 0.49 1.69; N -0.18 -0.32 -1.97; Si 0.67 2.45 -0.31; N -2.71 -0.55 -0.53; Hf 0.02 -1.20 2.82; Hf -2.75 0.99 0.97; Hf 1.00 1.37 -2.67; Hf 1.41 -1.78 -2.23; N 0.27 -3.08 -0.96; Hf -2.33 -0.28 -2.65"}, "moving_most_across_the_top": "the guest", "at_the_end": {"neighbours": {"Hf": {"count": 7, "shortest_Å": 3.1, "mean_Å": 3.33}, "N": {"count": 4, "shortest_Å": 1.93, "mean_Å": 2.0}, "Si": {"count": 1, "shortest_Å": 2.76, "mean_Å": 2.76}}, "charge_e": 2.34, "volume_Å³": 12.0, "moment_μB": 0.0}, "jump_Å": 2.3, "neighbours_left_behind": 8, "other_atoms_that_moved_over_1_Å": [], "band": [[0.0, 0.0], [0.1, 0.27], [0.7, 0.87], [1.3, 1.37], [1.6, 1.18], [1.9, 1.15], [2.1, 0.81], [2.3, 0.46]], "moved_with_spin": false, "rise_in_the_cell's_pressure_from_start_to_top_GPa": 0.43, "estimated_change_at_a_relaxed_volume_eV": {"barrier": 0.01}}}], "run_times": ["r²SCAN relaxations and elastic bands in our DFT code, for a hop into a vacancy, 3 runs (111 atoms): 30 to 61 s each on one H200.", "searches for lower electronic states, and single points in r²SCAN, PBEsol and RPBE, in our DFT code, 4 runs (111 atoms): 88 to 155 s each on one H200.", "a search for paths on the learned potential PET-MAD-S 1.6, 4 runs (111 atoms): 714 to 806 s each on 4 vCPUs (AMD EPYC).", "r²SCAN relaxations and elastic bands in our DFT code, for a hop into a vacancy, 5 runs (111 atoms): 31 to 57 s each on one H100.", "searches for lower electronic states, and single points in r²SCAN, PBEsol and RPBE, in our DFT code, 11 runs (111 to 112 atoms): 42 to 198 s each on one H100.", "r²SCAN relaxations in our DFT code, of a guest on the host's site, 4 runs (112 atoms): 200 to 299 s each on 8 vCPUs (AMD EPYC).", "r²SCAN relaxation of an element's crystal in our DFT code, 2 runs (1 to 2 atoms): 11 to 15 s each on 8 vCPUs (AMD EPYC).", "PBEsol relaxation of an element's crystal in our DFT code, 2 runs (1 to 2 atoms): 8 to 10 s each on 8 vCPUs (AMD EPYC).", "RPBE relaxation of an element's crystal in our DFT code, 2 runs (1 to 2 atoms): 9 to 11 s each on 8 vCPUs (AMD EPYC)."]}